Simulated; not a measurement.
{"fragment": "NH2NH", "formula": "H3N2", "covered_by": "tmm*, 2 in the cell, or 2.0 a nm²", "abbreviations": {"tmm": "trimethylenemethane, C4H6"}, "face": "Ru(0001)", "about": "Part of a network of reactions for the thermal atomic layer deposition of Ru on itself. The slab was cut from the crystal at rev-vdW-DF2's lattice (a = 2.711, c = 4.276 Å), and is 6.4 Å thick, with its lowest 50% of atoms held. In rev-vdW-DF2's tests of this slab with Cl, CO and an adatom, a finer k-mesh than the energies' moved an energy of adsorption by up to 0.01 eV (0.5%), a wider cell (where the site was the same) by 0.01 eV (0.6%), and more held layers by 0.07 eV (3.3%), where the percentages are of those energies' mean size.", "method": "Plane-wave PAW DFT in our DFT code. rev-vdW-DF2 made the structures and vibrations, from starts that learned potentials proposed, and r²SCAN+rVV10, optB88-vdW and RPBE are single points on those structures. optB88-vdW is close kin to rev-vdW-DF2, so their agreement shows little. RPBE has no dispersion, so it binds large fragments too weakly, to the slab and to each other. A star marks what is adsorbed. Energies are electronic, with no zero-point energy unless they say so. PET-MAD ran with D3 dispersion. The slab is Ru64, with its lowest 32 atoms held, in a cell of 1.02 nm² by 22.5 Å, with a dipole correction. Its k-mesh is 2×2 shifted for structures and 3×3 shifted for energies, which are extrapolated from a Gaussian smearing of 0.2 eV. Each energy had a search for lower electronic states. rev-vdW-DF2's also tested for a magnet, and the other methods have spin only where it found one. In a bond or a structure the slab's atoms are marked (s) and the layer's (l), and z is from the slab's highest atom under the layer alone. Atoms count as bonded within 1.22 times the sum of their covalent radii plus 0.1 Å, and hollows of different stacking aren't told apart. Wavenumbers are with the slab held still, so by the reduced mass the stretch of a bond to one of its atoms is too low, by up to about half where that atom is much the lighter. The layer is held still too, so the stretch of a heavy atom's bond to one of its light atoms can be several times too low. The layer's copies are spectators, and whatever the equation names is added to them. Every structure has that same count, which stay whole on the slab but are arranged anew, and its energy is taken against the layer alone, as its own search arranged it, which needn't be the lowest way. What is added can squeeze the spectators into the rest of a small cell, which can cost more than on a wide face at this coverage. Only a metal atom that is added, bare or in a complex, may bond to spectators, and not if one of its ligands is their like. Any other bond to one counts as another species, and so as another step. Whether such a layer would form, or last at a process's temperature, isn't tested here.", "the_layer_alone_in_rev-vdW-DF2": {"copies_by_their_bonds": {"C to 1 Ru (×3)": 2}}, "known_errors": ["Against 9 binding energies of H, O and small molecules on Ru, Rh and Ir, derived from measurements, the mean absolute error was 0.33 eV (29% of the mean size) in rev-vdW-DF2, 0.49 (43%) in r²SCAN+rVV10, 0.33 (29%) in optB88-vdW and 0.29 (25%) in RPBE. In rev-vdW-DF2, all of them were too strong. RPBE's error is mostly that of NH₃ and two alkanes, which it binds too weakly or not at all. In rev-vdW-DF2, 7 differences between them of over 0.2 eV (0.61 on average) were 25% off, and 100% had the right sign. So rev-vdW-DF2 missed our pass mark (0.2 eV and 25%, with differences under 50% off and 85% right in sign). Trends between faces are barely tested. No measured case had a halogen, a precursor or a large ligand, or was on Mo or a compound.", "That check is of clean faces. Among spectators only two values were checked, water's binding among O on Ru and CO's barrier to burning among O on Rh (with 0.44 of a layer, against the measured 0.5), and the mean absolute error was 0.18 eV (20% of the mean size) in rev-vdW-DF2, 0.33 (37%) in r²SCAN+rVV10, 0.18 (21%) in optB88-vdW and 0.27 (30%) in RPBE. These are too few for a pass.", "A lower arrangement may exist. A fragment that is no step's reactant has seldom had such a start.", "Of 161 random states and tops on covered faces, a search twice as long from another seed found one lower by over 0.1 eV for 29 (18%), by 1.12 eV at most, and only a higher one for 25. It found one for 1 of the 2 that had none.", "In 14 random cases with no spin in the narrower cells, VASP's r²SCAN+rVV10 gave the saddles' heights over their two ends within 0.008 eV of this program's on average (1.0% of their mean size), and 0.04 eV at worst."], "search": "The learned potential PET-MAD relaxed 72 starts, and then 32 changes to the lowest. Some were set aside, as it bonded to a spectator (2 starts). Another learned potential relaxed the lowest again. DFT relaxed 2 of the proposed structures.", "reaction": "2 NH3(g) → NH2NH* + 1.5 H2(g)", "its_energy_eV": {"covered": {"rev-vdW-DF2": 0.28, "r²SCAN+rVV10": 0.29, "optB88-vdW": 0.3, "RPBE": 1.45, "range": "1.17 eV, 202% of their mean size (0.02 eV without RPBE)", "signs": "agree"}, "clean": {"rev-vdW-DF2": 0.04, "r²SCAN+rVV10": 0.05, "optB88-vdW": 0.08, "RPBE": 1.09}}, "rise_from_the_clean_face_eV": {"rev-vdW-DF2": 0.24, "r²SCAN+rVV10": 0.24, "optB88-vdW": 0.22, "RPBE": 0.36, "range": "0.14 eV, 53% of their mean size (0.02 eV without RPBE)", "signs": "agree"}, "in_rev-vdW-DF2": {"bonded": "N to 2 Ru; N to 1 Ru", "bonded_on_the_clean_face": "N to 2 Ru; N to 1 Ru", "bonds_to_the_slab_Å": {"N1–Ru(s)": [2.11, 2.13], "N3–Ru(s)": [2.18]}, "own_bonds_Å": {"N1–H2": 1.03, "N1–N3": 1.45, "N3–H4": 1.03, "N3–H5": 1.03}, "bader_charge_e": -0.29, "bader_charges_e": {"N1": -0.71, "H2": 0.35, "N3": -0.68, "H4": 0.38, "H5": 0.37}, "work_function_eV": {"the_layer_alone": 4.29, "with_it": 3.69}, "wavenumbers_cm-1": "215 240 332 372 475 605 683 884 1043 1197 1288 1539 3266 3293 3358", "to_the_nearest_spectators_Å": ["H4–H(l) 1.90", "N3–H(l) 2.86"], "structure_Å": "N1 0.00 0.00 1.63; H2 0.03 -0.62 2.45; N3 0.07 1.40 2.01; H4 -0.73 1.66 2.60; H5 0.96 1.60 2.49; Ru(s) 1.32 -0.24 0.00; Ru(s) -1.33 -0.21 -0.02; Ru(s) -0.01 2.15 -0.04; H(l) -2.11 2.96 2.55; H(l) 0.37 4.20 2.54"}, "run_times": ["a search for a fragment's layers with the learned potential PET-MAD (124 atoms): 1,843 s on 16 vCPUs (AMD EPYC).", "anneals by molecular dynamics, and relaxations with a learned potential, and not DFT (84 atoms): 95 s on one shared H100.", "relaxations with a learned potential, and not DFT, 2 runs (84 to 89 atoms): 1 to 2 s each on one shared H100.", "rev-vdW-DF2 relaxation of a slab in our DFT code, 6 runs (84 to 89 atoms): 69 to 133 s each on 16 vCPUs (AMD EPYC, Intel Xeon).", "rev-vdW-DF2 single point on a slab in our DFT code, with a search for lower electronic states, 4 runs (84 to 89 atoms): 44 to 492 s each on 16 vCPUs (AMD EPYC, Intel Xeon).", "a search for a fragment's poses with the learned potential PET-MAD (69 atoms): 149 s on 16 vCPUs (AMD EPYC).", "a search for a fragment's poses among spectators with the learned potential PET-MAD (89 atoms): 359 s on 16 vCPUs (AMD EPYC).", "r²SCAN+rVV10 single point on a slab in our DFT code, with a search for lower electronic states, 2 runs (84 to 89 atoms): 140 to 423 s each on 16 vCPUs (AMD EPYC, Intel Xeon).", "optB88-vdW single point on a slab in our DFT code, with a search for lower electronic states, 2 runs (84 to 89 atoms): 50 to 104 s each on 16 vCPUs (AMD EPYC, Intel Xeon).", "RPBE single point on a slab in our DFT code, with a search for lower electronic states, 2 runs (84 to 89 atoms): 44 to 46 s each on 16 vCPUs (AMD EPYC).", "rev-vdW-DF2 force constants of an adsorbate by finite differences in our DFT code (89 atoms): 483 s on 16 vCPUs (AMD EPYC)."]}